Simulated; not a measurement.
{"material": "monolayer Bi₂Se₃ on TiC(100)", "family": "contacts to monolayer semiconductors", "design": {"channel": "Bi2Se3", "contact": "TiC", "face": null}, "system": "monolayer Bi₂Se₃ on TiC(100)", "channel": "Bi₂Se₃", "contact": "TiC", "contact_structure": "rock salt", "contact_face": "(100)", "method": "One unstrained sheet on a slab of the contact, relaxed in r²SCAN+rVV10 by our DFT code, with 0.1 eV of Gaussian smearing, from a structure that the learned potential PET-MAD had chosen and relaxed. The Fermi level and the electrostatic potential are from r²SCAN+rVV10 single points in our DFT code. The work of separation is from r²SCAN+rVV10 single points on the whole and its two parts, in our DFT code. The free sheet's HSE06 band edges, from our DFT code, with spin–orbit shifts from HSE06 runs with and without the coupling in our DFT code, are placed by the electrostatic potential at the sheet's innermost atoms. The values are the cells' weighted mean. The check against measurements used spin–orbit shifts from r²SCAN+rVV10 in VASP, and wasn't repeated with the shifts that are used here.", "check_against_measurements": {"summary": "Against published spectra of 18 monolayers on clean conductors (such as those of Bruix et al.), hole barriers were 0.20 eV off (root mean square, and 0.64 at worst), and the change from one channel to another 0.13 eV off, while three monolayer transistors' electron barriers (Xing et al. and Liu et al.) were 0.16 to 0.63 eV under the calculated ones. The change from one contact to another is much less sure: in those spectra it was 0.23 eV off, no better than predicting no change (0.20), and in devices, mostly of thicker flakes that were calculated as one sheet, it was 0.34 eV off against 0.42, a gain that rests on one laboratory's series, with only 5 of 14 large calculated changes measured at half their size or more. One more measured contact gave no result, as its relaxation didn't settle. A later comparison, with one spectrum each of MoSSe, WSSe, PtTe₂, phosphorene, arsenene and PbI₂ (such as that of Sakano et al.), was worse: their hole barriers were 0.38 eV off (0.73 for phosphorene), and a change of channel 0.41 eV, against 0.73 for predicting none. Beyond those, only the dichalcogenides of Mo and W, PtSe₂, InSe and GaSe were compared. The other properties, the metallic compounds and most of the other contacts weren't.", "properties": {"electron barrier": {"bar": "missed, with an error of 0.23 eV in a change of contact in spectra, against 0.20 for predicting no change, though it met the bar in devices and, over all the spectra, for a change of channel", "least_change_taken_as_resolved": "0.45 eV"}, "hole barrier": {"bar": "missed, with an error of 0.23 eV in a change of contact in spectra, against 0.20 for predicting no change, though it met the bar in devices and, over all the spectra, for a change of channel", "least_change_taken_as_resolved": "0.45 eV"}}, "failed": {"a barrier's change between two contacts, against spectra": "an error in a change of 0.23 eV, against a bar of 0.40 and 0.20 for predicting no change, though it beat that against devices"}}, "limits": "This is an ideal, clean and static contact to an undoped sheet, unlike a metal that is evaporated straight onto one. The free sheet's edges are moved rigidly, which leaves out the contact's screening of the gap and the mixing of their states. Barriers read from transistors can be far lower. Only pure Fe, Co and Ni have spin, and no charge density wave is looked for, though a contact's free top layer can relax into one. The sheet can shift one thin slab's work function by up to about 0.3 eV.", "caution": "Some of these results are doubtful; see the notes after them.", "definitions": "The electron barrier is the sheet's conduction edge less the Fermi level, and the hole barrier the Fermi level less its valence edge. The spacing is between the two facing planes of atoms. The work of separation parts the two without letting either relax.", "free_sheet": {"structure": "quintuple layer", "lattice_A": [4.129, 4.129], "ionisation_energy_eV": 6.283, "electron_affinity_eV": 5.511}, "values": {"electron_barrier_eV": -0.819, "hole_barrier_eV": 1.591, "work_function_of_slab_underside_eV": 4.569, "vacuum_level_change_on_adding_sheet_eV": 0.141, "rigid_work_of_separation_J_per_m2": 0.435, "spacing_between_outer_planes_A": 3.013}, "cells": [{"contact_thickness": "5 planes", "contact_strains": [-0.0068, -0.0443], "area_A2": 44.3, "weight": 0.5, "values": {"electron_barrier_eV": -0.811, "hole_barrier_eV": 1.583, "work_function_of_slab_underside_eV": 4.587, "vacuum_level_change_on_adding_sheet_eV": 0.13, "rigid_work_of_separation_J_per_m2": 0.436, "spacing_between_outer_planes_A": 3.003}, "largest_force_eV_per_A": 0.018, "structure_from_learned_potential": {"cell_A": [[4.129, 0.0, 0.0], [-2.065, 10.729, 0.0], [0.0, 0.0, 32.716]], "symbols": ["Bi", "Bi", "Se", "Se", "Se", "Bi", "Bi", "Se", "Se", "Se", "Bi", "Bi", "Se", "Se", "Se", "Ti", "Ti", "Ti", "Ti", "Ti", "C", "C", "C", "C", "C", "Ti", "Ti", "Ti", "Ti", "Ti", "C", "C", "C", "C", "C", "Ti", "Ti", "Ti", "Ti", "Ti", "C", "C", "C", "C", "C", "Ti", "Ti", "Ti", "Ti", "Ti", "C", "C", "C", "C", "C", "Ti", "Ti", "Ti", "Ti", "Ti", "C", "C", "C", "C", "C"], "positions_A": [[1.34, 7.17, 24.157], [3.368, 8.369, 20.245], [1.385, 9.556, 22.145], [1.437, 7.114, 18.665], [3.428, 8.365, 25.716], [3.394, 10.744, 24.152], [5.456, 11.96, 20.273], [3.291, 13.112, 22.2], [3.214, 10.764, 18.671], [5.488, 11.94, 25.697], [1.324, 14.329, 24.136], [3.476, 15.537, 20.267], [1.394, 16.74, 22.198], [1.447, 14.389, 18.69], [3.338, 15.519, 25.702], [2.066, 2.142, 15.713], [0.015, -0.001, 15.743], [2.054, 6.443, 15.764], [-0.011, 4.284, 15.766], [0.004, 8.585, 15.711], [2.095, 0.002, 15.76], [2.072, 8.598, 15.781], [2.042, 4.3, 15.794], [0.006, 2.138, 15.783], [-0.022, 6.437, 15.795], [0.0, 2.146, 13.606], [2.065, 0.0, 13.606], [0.0, 6.437, 13.606], [2.065, 4.292, 13.606], [2.065, 8.583, 13.606], [0.0, 0.0, 13.614], [0.0, 8.583, 13.614], [0.0, 4.292, 13.614], [2.065, 2.146, 13.614], [2.065, 6.437, 13.614], [2.065, 2.146, 11.415], [0.0, 0.0, 11.415], [2.065, 6.437, 11.415], [0.0, 4.292, 11.415], [0.0, 8.583, 11.415], [2.065, 0.0, 11.409], [2.065, 8.583, 11.409], [2.065, 4.292, 11.409], [0.0, 2.146, 11.409], [0.0, 6.437, 11.409], [0.0, 2.146, 9.237], [2.065, 0.0, 9.237], [0.0, 6.437, 9.237], [2.065, 4.292, 9.237], [2.065, 8.583, 9.237], [-2.065, 10.729, 9.218], [0.0, 8.583, 9.218], [0.0, 4.292, 9.218], [2.065, 2.146, 9.218], [2.065, 6.437, 9.218], [2.065, 2.146, 7.112], [0.0, 0.0, 7.112], [2.065, 6.437, 7.112], [0.0, 4.292, 7.112], [0.0, 8.583, 7.112], [0.0, 10.729, 7.0], [2.065, 8.583, 7.0], [2.065, 4.292, 7.0], [0.0, 2.146, 7.0], [0.0, 6.437, 7.0]]}, "structure_after_dft": {"cell_A": [[4.129, 0.0, 0.0], [-2.065, 10.729, 0.0], [0.0, 0.0, 32.716]], "symbols": ["Bi", "Bi", "Se", "Se", "Se", "Bi", "Bi", "Se", "Se", "Se", "Bi", "Bi", "Se", "Se", "Se", "Ti", "Ti", "Ti", "Ti", "Ti", "C", "C", "C", "C", "C", "Ti", "Ti", "Ti", "Ti", "Ti", "C", "C", "C", "C", "C", "Ti", "Ti", "Ti", "Ti", "Ti", "C", "C", "C", "C", "C", "Ti", "Ti", "Ti", "Ti", "Ti", "C", "C", "C", "C", "C", "Ti", "Ti", "Ti", "Ti", "Ti", "C", "C", "C", "C", "C"], "positions_A": [[1.339, 7.175, 24.228], [3.363, 8.37, 20.33], [1.364, 9.552, 22.24], [1.374, 7.146, 18.738], [3.413, 8.371, 25.776], [3.393, 10.75, 24.217], [5.468, 11.961, 20.365], [3.345, 13.13, 22.282], [3.312, 10.761, 18.77], [5.475, 11.935, 25.763], [1.334, 14.335, 24.218], [3.43, 15.544, 20.349], [1.362, 16.724, 22.285], [1.382, 14.365, 18.77], [3.374, 15.521, 25.776], [2.067, 2.144, 15.697], [0.012, -0.0, 15.717], [2.055, 6.443, 15.733], [-0.011, 4.287, 15.732], [0.004, 8.585, 15.695], [2.086, -0.001, 15.78], [2.071, 8.591, 15.8], [2.048, 4.292, 15.807], [0.004, 2.138, 15.8], [-0.016, 6.436, 15.804], [0.0, 2.146, 13.567], [2.065, 0.0, 13.567], [0.0, 6.437, 13.567], [2.065, 4.292, 13.567], [2.065, 8.583, 13.567], [0.0, 0.0, 13.594], [0.0, 8.583, 13.594], [0.0, 4.292, 13.594], [2.065, 2.146, 13.594], [2.065, 6.437, 13.594], [2.065, 2.146, 11.396], [0.0, 0.0, 11.396], [2.065, 6.437, 11.396], [0.0, 4.292, 11.396], [0.0, 8.583, 11.396], [2.065, 0.0, 11.393], [2.065, 8.583, 11.393], [2.065, 4.292, 11.393], [0.0, 2.146, 11.393], [0.0, 6.437, 11.393], [0.0, 2.146, 9.226], [2.065, 0.0, 9.226], [0.0, 6.437, 9.226], [2.065, 4.292, 9.226], [2.065, 8.583, 9.226], [-2.065, 10.729, 9.195], [0.0, 8.583, 9.195], [0.0, 4.292, 9.195], [2.065, 2.146, 9.195], [2.065, 6.437, 9.195], [2.065, 2.146, 7.086], [0.0, 0.0, 7.086], [2.065, 6.437, 7.086], [0.0, 4.292, 7.086], [0.0, 8.583, 7.086], [0.0, 10.729, 6.974], [2.065, 8.583, 6.974], [2.065, 4.292, 6.974], [0.0, 2.146, 6.974], [0.0, 6.437, 6.974]]}}, {"contact_thickness": "6 planes", "contact_strains": [-0.0068, -0.0443], "area_A2": 44.3, "weight": 0.5, "values": {"electron_barrier_eV": -0.827, "hole_barrier_eV": 1.598, "work_function_of_slab_underside_eV": 4.551, "vacuum_level_change_on_adding_sheet_eV": 0.152, "rigid_work_of_separation_J_per_m2": 0.435, "spacing_between_outer_planes_A": 3.022}, "largest_force_eV_per_A": 0.005, "structure_from_learned_potential": {"cell_A": [[4.129, 0.0, 0.0], [-2.065, 10.729, 0.0], [0.0, 0.0, 34.924]], "symbols": ["Bi", "Bi", "Se", "Se", "Se", "Bi", "Bi", "Se", "Se", "Se", "Bi", "Bi", "Se", "Se", "Se", "Ti", "Ti", "Ti", "Ti", "Ti", "C", "C", "C", "C", "C", "Ti", "Ti", "Ti", "Ti", "Ti", "C", "C", "C", "C", "C", "Ti", "Ti", "Ti", "Ti", "Ti", "C", "C", "C", "C", "C", "Ti", "Ti", "Ti", "Ti", "Ti", "C", "C", "C", "C", "C", "Ti", "Ti", "Ti", "Ti", "Ti", "C", "C", "C", "C", "C", "Ti", "Ti", "Ti", "Ti", "Ti", "C", "C", "C", "C", "C"], "positions_A": [[1.345, 7.178, 26.365], [3.37, 8.377, 22.453], [1.386, 9.564, 24.353], [1.438, 7.122, 20.873], [3.433, 8.374, 27.924], [3.397, 10.753, 26.36], [5.459, 11.967, 22.48], [3.294, 13.119, 24.407], [3.216, 10.772, 20.878], [5.489, 11.95, 27.905], [1.325, 14.338, 26.343], [3.48, 15.545, 22.474], [1.398, 16.748, 24.406], [1.452, 14.396, 20.897], [3.341, 15.528, 27.909], [2.066, 2.142, 17.919], [0.014, -0.001, 17.948], [2.055, 6.443, 17.969], [-0.01, 4.284, 17.972], [0.003, 8.586, 17.917], [2.094, 0.002, 17.966], [2.072, 8.599, 17.988], [2.042, 4.3, 18.001], [0.006, 2.138, 17.99], [-0.021, 6.437, 18.002], [0.0, 2.146, 15.809], [2.065, 0.0, 15.809], [0.0, 6.437, 15.809], [2.065, 4.292, 15.809], [2.065, 8.583, 15.809], [0.0, 0.0, 15.821], [0.0, 8.583, 15.821], [0.0, 4.292, 15.821], [2.065, 2.146, 15.821], [2.065, 6.437, 15.821], [2.065, 2.146, 13.617], [0.0, 0.0, 13.617], [2.065, 6.437, 13.617], [0.0, 4.292, 13.617], [0.0, 8.583, 13.617], [2.065, 0.0, 13.619], [2.065, 8.583, 13.619], [2.065, 4.292, 13.619], [0.0, 2.146, 13.619], [0.0, 6.437, 13.619], [0.0, 2.146, 11.422], [2.065, 0.0, 11.422], [0.0, 6.437, 11.422], [2.065, 4.292, 11.422], [2.065, 8.583, 11.422], [-2.065, 10.729, 11.412], [0.0, 8.583, 11.412], [0.0, 4.292, 11.412], [2.065, 2.146, 11.412], [2.065, 6.437, 11.412], [2.065, 2.146, 9.24], [0.0, 0.0, 9.24], [2.065, 6.437, 9.24], [0.0, 4.292, 9.24], [0.0, 8.583, 9.24], [0.0, 10.729, 9.218], [2.065, 8.583, 9.218], [2.065, 4.292, 9.218], [0.0, 2.146, 9.218], [0.0, 6.437, 9.218], [0.0, 2.146, 7.113], [2.065, 0.0, 7.113], [0.0, 6.437, 7.113], [2.065, 4.292, 7.113], [2.065, 8.583, 7.113], [0.0, 0.0, 7.0], [0.0, 8.583, 7.0], [0.0, 4.292, 7.0], [2.065, 2.146, 7.0], [2.065, 6.437, 7.0]]}, "structure_after_dft": {"cell_A": [[4.129, 0.0, 0.0], [-2.065, 10.729, 0.0], [0.0, 0.0, 34.924]], "symbols": ["Bi", "Bi", "Se", "Se", "Se", "Bi", "Bi", "Se", "Se", "Se", "Bi", "Bi", "Se", "Se", "Se", "Ti", "Ti", "Ti", "Ti", "Ti", "C", "C", "C", "C", "C", "Ti", "Ti", "Ti", "Ti", "Ti", "C", "C", "C", "C", "C", "Ti", "Ti", "Ti", "Ti", "Ti", "C", "C", "C", "C", "C", "Ti", "Ti", "Ti", "Ti", "Ti", "C", "C", "C", "C", "C", "Ti", "Ti", "Ti", "Ti", "Ti", "C", "C", "C", "C", "C", "Ti", "Ti", "Ti", "Ti", "Ti", "C", "C", "C", "C", "C"], "positions_A": [[1.349, 7.184, 26.434], [3.375, 8.378, 22.544], [1.371, 9.563, 24.451], [1.382, 7.157, 20.951], [3.421, 8.38, 27.983], [3.402, 10.76, 26.427], [5.476, 11.969, 22.572], [3.358, 13.141, 24.49], [3.327, 10.769, 20.983], [5.483, 11.946, 27.973], [1.343, 14.345, 26.425], [3.438, 15.551, 22.555], [1.369, 16.731, 24.493], [1.39, 14.373, 20.976], [3.385, 15.531, 27.983], [2.066, 2.144, 17.886], [0.011, -0.0, 17.902], [2.056, 6.443, 17.92], [-0.01, 4.287, 17.92], [0.004, 8.584, 17.884], [2.085, -0.001, 17.976], [2.071, 8.59, 17.992], [2.049, 4.292, 18.002], [0.004, 2.138, 17.992], [-0.015, 6.437, 18.0], [0.0, 2.146, 15.751], [2.065, 0.0, 15.751], [0.0, 6.437, 15.751], [2.065, 4.292, 15.751], [2.065, 8.583, 15.751], [0.0, 0.0, 15.784], [0.0, 8.583, 15.784], [0.0, 4.292, 15.784], [2.065, 2.146, 15.784], [2.065, 6.437, 15.784], [2.065, 2.146, 13.579], [0.0, 0.0, 13.579], [2.065, 6.437, 13.579], [0.0, 4.292, 13.579], [0.0, 8.583, 13.579], [2.065, 0.0, 13.592], [2.065, 8.583, 13.592], [2.065, 4.292, 13.592], [0.0, 2.146, 13.592], [0.0, 6.437, 13.592], [0.0, 2.146, 11.405], [2.065, 0.0, 11.405], [0.0, 6.437, 11.405], [2.065, 4.292, 11.405], [2.065, 8.583, 11.405], [-2.065, 10.729, 11.39], [0.0, 8.583, 11.39], [0.0, 4.292, 11.39], [2.065, 2.146, 11.39], [2.065, 6.437, 11.39], [2.065, 2.146, 9.235], [0.0, 0.0, 9.235], [2.065, 6.437, 9.235], [0.0, 4.292, 9.235], [0.0, 8.583, 9.235], [0.0, 10.729, 9.2], [2.065, 8.583, 9.2], [2.065, 4.292, 9.2], [0.0, 2.146, 9.2], [0.0, 6.437, 9.2], [0.0, 2.146, 7.092], [2.065, 0.0, 7.092], [0.0, 6.437, 7.092], [2.065, 4.292, 7.092], [2.065, 8.583, 7.092], [0.0, 0.0, 6.975], [0.0, 8.583, 6.975], [0.0, 4.292, 6.975], [2.065, 2.146, 6.975], [2.065, 6.437, 6.975]]}}], "notes_on_the_results": {"notes": ["in the slab's own method the sheet's conduction edge lies at −0.31 eV from the Fermi level, so with 0.1 eV of smearing electrons enter that band and hold the Fermi level there; the electron barrier uses HSE06's edge with its spin–orbit shift, which lies at −0.51 eV from that one", "a negative electron barrier means that there is none, and its size is overstated, by up to 0.51 eV, since in the slab's own method, which has no spin–orbit coupling, that band begins to fill so much later"]}, "run_times": ["starting structure from the learned potential PET-MAD, 2 runs (65 to 75 atoms): 56 to 58 s each on 16 vCPUs (AMD EPYC).", "r²SCAN+rVV10 relaxation in our DFT code, 2 runs (65 to 75 atoms): 212 to 926 s each on 16 vCPUs (AMD EPYC, Intel Xeon).", "r²SCAN+rVV10 single point in our DFT code (65 atoms): 153 s on 16 vCPUs (AMD EPYC).", "r²SCAN+rVV10 single points on the whole and its two parts in our DFT code, 2 runs (65 to 75 atoms): 149 to 342 s each on 16 vCPUs (AMD EPYC, Intel Xeon).", "r²SCAN+rVV10 single point in our DFT code (75 atoms): 147 s on 60 vCPUs (AMD EPYC).", "HSE06 run on the free sheet of Bi₂Se₃ for its spin–orbit shifts, without the coupling, started from r²SCAN, in our DFT code (5 atoms): 58 s on 16 vCPUs (Intel Xeon).", "HSE06 run on the free sheet of Bi₂Se₃ for its spin–orbit shifts, with the coupling, started from r²SCAN, in our DFT code (5 atoms): 725 s on 16 vCPUs (Intel Xeon)."]}